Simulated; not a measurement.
{"formula": "Sc3Pd2Ga", "space_group": "P4/mmm", "property": "Bader charges", "method": {"name": "r²SCAN, with Bader's analysis of the density", "program": "our DFT code", "known_error": "In our tests on over 100 crystals, our DFT code's and VASP's mean charges of an element differed by 0.01 e in the median, and by about 0.3 e at most, in perchlorates, where our DFT code's match a calculation with all the electrons."}, "notes": ["Sites are numbered by element in the order of the structure's list, and are given only where an element's atoms differ by 0.05 e or more.", "A Bader charge is not an oxidation state: in a salt it's usually smaller, and in an alloy it also counts how the atoms share the space.", "Our own script averages the atoms' charges, and gives any maximum of the density on a bond between two like atoms of a non-metal or metalloid to those atoms.", "Electrons between the atoms, as in an electride, count as an atom's unless the density has a maximum there."], "values": {"mean_charges_e": {"Sc": 1.55, "Pd": -1.63, "Ga": -1.37}, "charges_of_unlike_sites_e": {"Sc1": 1.6, "Sc2": 1.52}, "mean_basin_volumes_Å3": {"Sc": 11.3, "Pd": 25.2, "Ga": 24.9}}, "structure": {"cell": {"a": 3.298, "c": 10.03}, "sites": [["Sc", "1a", 0, 0, 0], ["Sc", "2g", 0, 0, 0.3275], ["Pd", "2h", 0.5, 0.5, 0.1683], ["Ga", "1d", 0.5, 0.5, 0.5]], "relaxed_in": "r²SCAN", "starting_structure": "a calculated one from the Alexandria database"}, "ground_state": {"method": "r²SCAN", "program": "our DFT code", "energy_above_hull_meV_per_atom": 4, "magnetic_order": "none"}, "run_times": {"this_property": ["Our DFT code, r²SCAN single point with Bader charges (6 atoms, 864 k-points): 16 s on 4 vCPUs (AMD EPYC)."]}}